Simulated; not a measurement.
{"formula": "CsNpWO6", "space_group": "Imma", "property": "Mössbauer parameters", "of": {"nucleus": "237Np"}, "method": {"name": "r²SCAN", "program": "dft", "known_error": "In our tests its isomer shifts missed 6 measured ones by 6 mm/s on average, of a range of 92."}, "notes": ["The parameters are for atoms at rest. They are calculated with harder PAW data than usual. Velocities are for the γ ray of 59.54 keV. They are calculated without the U, on the structure and in the magnetic order that r²SCAN+U gave. The coupling is eQVzz, for the ground level's tabulated quadrupole moment Q of +3886 mb (Stone, IAEA, INDC(NDS)-0833, 2021).", "The isomer shift is against NpAl₂, from the density at the nucleus by a straight line that is fitted to the measured shifts of 6 sites. So few sites, of which only one is in a metal, make the known error itself unsure. The one of Np(VI) was missed by 16 mm/s when it was left out of the fit. We haven't compared this nucleus's calculated couplings with measured ones.", "Spin–orbit coupling is left out, which can move the gradients at and beside Np and W. In our tests it moved some heavy elements' by next to nothing, and Bi's in Bi₂Se₃ by over half.", "The gradients are those of the magnetic state, whose order, uneven filling of the orbitals or slight distortion can give a site a gradient or an asymmetry that the structure's symmetry forbids.", "The remaining notes are on the crystal's structure and ground state.", "The ground state's moments on neptunium are the spins alone, without the orbital moments that spin–orbit coupling brings. The real moments on neptunium, and their order, may be quite different, or they may vanish.", "With spin–orbit coupling a gap in r²SCAN+U is usually too narrow, so it needn't be nearer the real one than the gap without.", "r²SCAN+U can choose the wrong magnetic order, or give one to a crystal that really has none."], "caution": "The crystal's structure or ground state is in some doubt; see the notes after the results.", "values": {"sites": {"Np": {"isomer_shift_mm_per_s": -39, "quadrupole_coupling_mm_per_s": null}}}, "structure": {"cell": {"a": 7.411, "b": 7.822, "c": 10.844}, "sites": [["Cs", "4e", 0, 0.25, 0.6145], ["Np", "4a", 0, 0, 0], ["W", "4c", 0.25, 0.25, 0.25], ["O", "4e", 0, 0.25, 0.2968], ["O", "4e", 0, 0.25, 0.9284], ["O", "16j", 0.2027, 0.0771, 0.1303]], "relaxed_in": "r²SCAN+U (U = 1 eV on Np and 3 eV on W)", "starting_structure": "a calculated one from the Alexandria database"}, "ground_state": {"method": "r²SCAN+U", "program": "dft", "energy_above_hull_meV_per_atom": 42, "magnetic_order": "antiferromagnetic"}, "notes_on_the_results": {"notes": ["At Np the calculation gives a quadrupole coupling eQVzz of +17.01 mm/s, from Vzz = +8.69 at 17° to its shortest bond (to O) and η = 0.37, with Vzz in 10²¹ V/m².", "No quadrupole coupling is given as a value, since the f shell may be partly filled, and this calculation can't be relied on for which of its orbitals are filled.", "No hyperfine field is given, since at Np it usually comes mostly from the 5f electrons' orbital moment, which needs spin–orbit coupling.", "The remaining notes are on the crystal's structure and ground state.", "The electrons with a U may settle in several states, and this is the lowest that a search found in this cell.", "The ground state's band edges weren't searched for again with spin–orbit coupling, so its gap with that may be too wide."]}, "run_times": {"this_property": ["r²SCAN single point, 2 runs (36 atoms, spin-polarised): 53 s (3×3×3 k-mesh) and 2.0 min (72 k-points) on 16 vCPUs (Intel Xeon).", "r²SCAN single point with electric field gradients (36 atoms, 72 k-points, spin-polarised, 800 eV cutoff): 11 min on 16 vCPUs (Intel Xeon).", "Together these used 3.6 vCPU-hours."]}}